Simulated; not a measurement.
{"formula": "Ca2PmTaO6", "space_group": "Pc", "property": "electric field gradients and quadrupole couplings", "method": {"name": "r²SCAN", "program": "our DFT code", "known_error": "In our tests on 74 crystals, 83 quadrupole couplings of various elements lay typically 10% from the measured ones, and within 25% four times in five, though small ones can be far off."}, "notes": ["The gradients are for atoms at rest. Vzz is the tensor's principal value of largest size. A coupling is the size of eQVzz/h, for the isotope's tabulated quadrupole moment Q (Stone, IAEA, INDC(NDS)-0833, 2021). A site's number counts its element's sites in the structure's order.", "Spin–orbit coupling is left out, which can move the gradients at and beside Ta. In our tests it moved some heavy elements' by next to nothing, and Bi's in Bi₂Se₃ by over half.", "Any hyperfine field from the 4f moments of Pm is left out.", "The remaining notes are on the crystal's structure and ground state.", "Pm is calculated as trivalent, with its 4f electrons held in the core, so their moment and levels are left out. Its PAW file is pslibrary's, regenerated with an added f projector that was set by agreement with VASP.", "The gap in r²SCAN is usually too narrow, but the 4f levels that are left out, above all Pr's and Tb's, can really lie inside a wide gap, and make the real one narrower still.", "The ground state's values with spin–orbit coupling are our DFT code's without it, plus the changes that VASP finds in r²SCAN, since our DFT code can't add it with our PAW files that hold 4f electrons in the core."], "caution": "Some of these results are doubtful; see the notes after them.", "structure": {"cell": {"a": 5.591, "b": 5.885, "c": 9.813, "beta": 124.34}, "sites": [["Ca", "2a", 0, 0.1964, 0], ["Ca", "2a", 0.229, 0.2443, 0.7453], ["Pm", "2a", 0.4557, 0.3133, 0.4894], ["Ta", "2a", 0.7288, 0.2459, 0.2442], ["O", "2a", 0.0791, 0.0754, 0.3016], ["O", "2a", 0.3909, 0.4305, 0.1923], ["O", "2a", 0.4914, 0.0374, 0.6719], ["O", "2a", 0.6191, 0.3053, 0.016], ["O", "2a", 0.833, 0.1913, 0.4738], ["O", "2a", 0.9797, 0.4732, 0.8186]], "relaxed_in": "r²SCAN", "starting_structure": "a guess, made by putting other elements into another crystal's structure, and relaxing or resizing it with learned potentials"}, "values": {"sites": {"Ca1": {"Vzz_1e21_V_per_m2": -2.89, "asymmetry": 0.65, "isotope": "43Ca", "quadrupole_coupling_size_MHz": 2.85, "highest_NQR_line_MHz": 0.583}, "Ca2": {"Vzz_1e21_V_per_m2": -1.5, "asymmetry": 0.7, "isotope": "43Ca", "quadrupole_coupling_size_MHz": 1.48, "highest_NQR_line_MHz": 0.3}, "Pm": {"Vzz_1e21_V_per_m2": null}, "Ta": {"Vzz_1e21_V_per_m2": -8.05, "asymmetry": 0.77, "isotope": "181Ta", "quadrupole_coupling_size_MHz": 617, "highest_NQR_line_MHz": 124}, "O1": {"Vzz_1e21_V_per_m2": 1.43, "asymmetry": 0.21, "Vzz_axis": "at 78° to its shortest bond (to Ta)", "isotope": "17O", "quadrupole_coupling_size_MHz": 0.884, "highest_NQR_line_MHz": 0.263}, "O2": {"Vzz_1e21_V_per_m2": 2.53, "asymmetry": 0.18, "Vzz_axis": "at 87° to its shortest bond (to Ta)", "isotope": "17O", "quadrupole_coupling_size_MHz": 1.57, "highest_NQR_line_MHz": 0.466}, "O3": {"Vzz_1e21_V_per_m2": -1.47, "asymmetry": 0.5, "Vzz_axis": "at 83° to its shortest bond (to Ta)", "isotope": "17O", "quadrupole_coupling_size_MHz": 0.913, "highest_NQR_line_MHz": 0.262}, "O4": {"Vzz_1e21_V_per_m2": -0.74, "asymmetry": 0.5, "Vzz_axis": "at 83° to its shortest bond (to Ta)", "isotope": "17O", "quadrupole_coupling_size_MHz": 0.46, "highest_NQR_line_MHz": 0.132}, "O5": {"Vzz_1e21_V_per_m2": -0.56, "asymmetry": 0.71, "Vzz_axis": "at 84° to its shortest bond (to Ta)", "isotope": "17O", "quadrupole_coupling_size_MHz": 0.348, "highest_NQR_line_MHz": 0.097}, "O6": {"Vzz_1e21_V_per_m2": -1.8, "asymmetry": 0.94, "Vzz_axis": "at 90° to its shortest bond (to Ta)", "isotope": "17O", "quadrupole_coupling_size_MHz": 1.12, "highest_NQR_line_MHz": 0.298}}}, "ground_state": {"method": "r²SCAN", "program": "our DFT code", "energy_above_hull_meV_per_atom": 0, "magnetic_order_without_4f_moments": "none"}, "notes_on_the_results": {"notes": ["In 10²¹ V/m², Vzz comes out as −16.4 (asymmetry 0.75) at Pm. That isn't given as a value, since the 4f electrons are frozen as a round shell, which leaves out their own gradient.", "By Löwdin's projections, O2's p orbital along the axis of Vzz holds 1.64 electrons, and the two across it 1.69 each on average; O3's p orbital along the axis of Vzz holds 1.69 electrons, and the two across it 1.66 each on average; O6's p orbital along the axis of Vzz holds 1.71 electrons, and the two across it 1.66 each on average. These counts move charge from anions to cations, so they compare only between sites with like neighbours, and to about 0.03 electron. In our tests an imbalance of under 0.2 electron followed the gradient poorly.", "Where the asymmetry is near 1, Vzz's sign and axis say little."]}, "run_times": {"this_property": ["Our DFT code, r²SCAN single point with electric field gradients (20 atoms, 150 k-points): 29 s on 16 vCPUs (Intel Xeon).", "Our DFT code, r²SCAN single point (20 atoms, 150 k-points): 25 s on 16 vCPUs (Intel Xeon).", "Together these used 14 vCPU-minutes."]}}